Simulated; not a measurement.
{"formula": "Li3PaSn2Se6", "space_group": "C2/m", "property": "effective masses", "method": {"name": "r²SCAN without spin–orbit coupling or phonons, as the bare bands' conductivity masses, averaged over each edge's carriers at 300 K", "program": "The DFT code and BoltzTraP2 26.3.1"}, "notes": ["A carrier's mass is the harmonic mean over directions.", "The distance to the next band is the least at one k-point, among the states within 0.1 eV of the edge.", "A density-of-states mass gives the effective density of states at 300 K, and can lie under the conductivity mass where a band isn't parabolic.", "Values are capped at 50 mₑ. A heavier mass is only rough, and the interpolation's noise can make it far too light.", "In reality an actinide's 5f bands are much changed by spin–orbit coupling and by correlation, which are left out, so the figures for any edge that is made of them are only a rough guide.", "Coordinates of k are in the reciprocal axes of the conventional cell.", "The remaining notes are on the crystal's structure and ground state.", "Few compounds of Pa have been made, so a missing competing phase is likelier than usual.", "With spin–orbit coupling a gap in r²SCAN is usually too narrow, so it needn't be nearer the real one than the gap without."], "caution": "Some of these results are doubtful; see the notes after them.", "values": {"electron_mass_mₑ": "over 50", "electron_masses_by_direction_mₑ": {"along b": 46, "at 13° from a": 46, "at 13° from the normal to the ab plane": "over 50"}, "electron_density_of_states_mass_mₑ": 19, "effective_density_of_conduction_states_at_300_K_per_cm3": 2.1e+21, "conduction_bottom_at": "zone-boundary point k = (0, 1, 0.5)", "distance_to_the_next_conduction_band_eV": 0.08, "hole_mass_mₑ": 0.5, "hole_masses_by_direction_mₑ": {"at 7° from a": 0.25, "along b": 0.7, "at 7° from the normal to the ab plane": 1.9}, "hole_density_of_states_mass_mₑ": 0.75, "effective_density_of_valence_states_at_300_K_per_cm3": 1.6e+19, "valence_top_at": "zone-boundary point k = (0, 1, 0)", "distance_to_the_next_valence_band_eV": 1.03}, "structure": {"cell": {"a": 7.262, "b": 12.641, "c": 6.809, "beta": 110.72}, "sites": [["Li", "2a", 0, 0, 0], ["Li", "4g", 0, 0.3394, 0], ["Pa", "2d", 0, 0.5, 0.5], ["Sn", "4h", 0, 0.1678, 0.5], ["Se", "4i", 0.2671, 0, 0.7474], ["Se", "8j", 0.2406, 0.3439, 0.7553]], "relaxed_in": "r²SCAN", "starting_structure": "a calculated one from the Alexandria database"}, "ground_state": {"method": "r²SCAN", "program": "dft", "energy_above_hull_meV_per_atom": 24, "magnetic_order": "none"}, "notes_on_the_results": {"notes": ["Electrons, whose edge lies at the zone-boundary point k = (0, 1, 0.5): 45.8 mₑ along b, 46.1 at 13° from a and 170 at 13° from the normal to the ab plane, with a harmonic mean of 61. Their density-of-states mass, with all bands and valleys, is 19.1 mₑ. At the edge's own wavevector, the next band lies 0.13 eV higher. Among the states within 0.1 eV of the edge, that vertical distance falls to about 0.08 eV.", "The remaining notes are on the crystal's structure and ground state.", "At its size, the gap in r²SCAN is typically 20 to 40% too narrow, by our tests, and can be under half the real one."], "on_the_method": {"known_error": "We have no test on bands as narrow as its electrons', whose masses depend strongly on the functional, and whose real carriers often hop as small polarons."}}, "run_times": {"this_property": ["r²SCAN single point with band energies, 6 runs (12 atoms, 100 k-points): from 6 s (bands at 64 k-points) to 23 s (bands at 320 k-points) on 16 vCPUs, summing to 71 s.", "BoltzTraP2, band interpolation and Boltzmann transport (12 atoms, 8 bands, 719 irreducible k-points): 26 s on 4 vCPUs (AMD EPYC).", "Together these used 21 vCPU-minutes."]}}